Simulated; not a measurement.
{"formula": "BN", "space_group": "P6_3/mmc", "property": "a dopant's or impurity's charge states, levels and formation energy", "of": {"defect": "Si on N's site"}, "series": ["Guests on N's site in BN (P6_3/mmc)", "Si on N's site in different crystals"], "results": {"r²SCAN+rVV10": {"method": {"name": "r²SCAN+rVV10 supercell at one k-point, searched from several starting structures in PBEsol, corrected for its size, and set against HSE06's band edges, with the energies of the states that are stable or nearly so from a larger supercell of 200 atoms", "program": "VASP 6.6.1 for the supercells and the alignment of the band edges, and our DFT code for the host's permittivities, gap in HSE06 and competing phases, with our own scripts for the search, the relaxations and the size correction", "known_error": "As it's run here, 23 levels of single acceptors were 0.20 eV from measured ones on average, or 48% of their mean depth, and mostly too deep. It gave no value for 1 more, which may be the harder ones. The tests of the method as it's run here weren't blind: the calculation, and our rules for which values count, were refined after results on those cases had been seen, though nothing was fitted to them. With earlier builds and no larger supercell, a blind test missed our pass mark on 15 acceptors, whose depths were 0.20 eV from measured ones on average (75% of the mean depth), and mostly too large. Localised holes have come out as much as 0.8 eV too deep, which for Zn in Ga₂O₃ was 108% of the measured depth. Formation energies were checked only for 8 interstitial 3d metals in Si, and were 0.43 eV (16%) from measured ones on average, and mostly too low.", "formation_energies": "They are VASP's, all lowered by 0.12 eV, which is our DFT code's difference from it on single points at a charge of −1, each with its own elements. That is because VASP's PAW files here are lighter."}, "values": {"host_band_gap_in_HSE06_eV": 5.51, "stable_charges": [3, 1, 0, -1], "further_charges_may_be_stable": true, "transition_levels": [{"charges": "+3/+1", "above_valence_band_eV": 0.4, "below_conduction_band_eV": 5.11}, {"charges": "+1/0", "above_valence_band_eV": null, "below_conduction_band_eV": null}, {"charges": "0/-1", "rests_on": "the carrier's orbital in the distorted cell without it, which avoids self-interaction", "above_valence_band_eV": 3.03, "below_conduction_band_eV": 2.48, "kind": "hole localised at the defect"}], "formation_energy_with_fermi_level_at_valence_band_top_eV": {"+4": 4.58, "+3": 3.66, "+2": 4.12, "+1": 4.47, "0": 6.45, "-1": 9.48, "-2": 15.04}, "formation_energy_with_fermi_level_in_mid_gap_eV": 6.45, "growth_for_these_energies": {"favours_the_defect": "most", "chemical_potentials_from_elements_at_0_K_eV": {"Si": 0.0, "N": -2.75}, "in_equilibrium_with": ["elemental Si", "solid SiB₃ from the Materials Project"]}, "unpaired_electrons": {"+3": 0, "+1": 0, "0": 1, "-1": 0}}, "bader_charges": {"method": "Bader's partition of r²SCAN+rVV10's density in our DFT code, on VASP's structures and spins, in units of e. They are usually much smaller than formal charges.", "by_the_cell's_charge": {"+3": {"guest": 2.15, "atom_that_it_replaces": -2.31, "nearest_neighbours": [{"element": "B", "count": 2, "mean_charge": 1.2, "in_the_perfect_crystal": 2.31}, {"element": "N", "count": 2, "mean_charge": -2.32, "in_the_perfect_crystal": -2.31}]}, "+1": {"guest": 2.39, "atom_that_it_replaces": -2.31, "nearest_neighbours": [{"element": "B", "count": 3, "mean_charge": 0.97, "in_the_perfect_crystal": 2.31}, {"element": "N", "count": 1, "mean_charge": -2.33, "in_the_perfect_crystal": -2.31}]}, "−1": {"guest": 1.69, "atom_that_it_replaces": -2.31, "nearest_neighbours": [{"element": "B", "count": 4, "mean_charge": 1.14, "in_the_perfect_crystal": 2.31}]}}}, "second_code": {"method": "Our DFT code repeated the stable states in r²SCAN+rVV10 as single points on VASP's structures and spins, with its own PAW files and its own energies of the elements. It then searched each for a lower electronic state, with the spin free and the atoms held. The structures, the band edges, any change in a larger supercell and any hydrogen-like estimate are taken from the first calculation, so those aren't checked. For a localised carrier only the closed shell at its structure was repeated, since its energy is taken from that.", "levels_above_valence_band": {"(+3/+1)": {"VASP_eV": 0.4, "dft_eV": 0.42, "difference_as_percent_of_the_gap": 0.3}, "(0/−1)": {"VASP_eV": 3.03, "dft_eV": 3.04, "difference_as_percent_of_the_gap": 0.1}}, "formation_energy_from_the_elements_in_mid_gap": {"VASP_eV": 9.31, "dft_eV": 9.19, "difference_as_percent": -1.3}, "search_by_charge": {"+3": "It found no state more than 0.05 eV lower.", "+1": "It found no state more than 0.05 eV lower.", "−1": "It found no state more than 0.05 eV lower."}}, "g0w0": {"method": "Our DFT code ran G₀W₀ from r²SCAN, without spin–orbit coupling, on the host's own cell, with a k-mesh of 6×6×2, and on the defect's closed shells, with the supercell's 96 sites and one k-point. A closed shell's quasiparticle gives the level with the atoms held, and our own code corrects that for the cell's size, taking its charge as a point. VASP's energy of the relaxation that follows is added where an electron leaves, and subtracted where one arrives. A level that takes several electrons at once is the mean of its steps. These levels weren't converged in the cell's size or checked against measurements, and a d or f level can depend strongly on the functional from which G₀W₀ starts.", "host's_gap_eV": 6.34, "levels": {"(+3/+1)": {"r²SCAN+rVV10's_level_as_percent_of_HSE06's_gap": 7, "G₀W₀'s_level_above_its_valence_band_eV": 0.62, "as_percent_of_its_gap": 10, "steps": [{"from_charge": 3, "to_charge": 2, "G₀W₀'s_level_with_the_atoms_held_eV": 1.68, "change_in_a_larger_supercell_eV": 0.06}, {"from_charge": 1, "to_charge": 2, "G₀W₀'s_level_with_the_atoms_held_eV": -0.1, "r²SCAN+rVV10's_relaxation_energy_eV": 0.58, "change_in_a_larger_supercell_eV": -0.04}]}}}}, "HSE06": {"method": {"name": "HSE06 supercell at one k-point, with the atoms relaxed from where r²SCAN+rVV10 left them after a search in PBEsol, and corrected for its size, with r²SCAN+rVV10's changes of energy in a larger supercell of 200 atoms", "program": "Our DFT code, after the semilocal runs in VASP 6.6.1, with our own scripts for the search, the relaxations and the size correction", "known_error": "As it's run here, 22 levels of single acceptors were 0.12 eV from measured ones on average, or 29% of their mean depth. It gave no value for 2 more, which may be the harder ones. The tests of the method as it's run here weren't blind: the calculation, and our rules for which values count, were refined after results on those cases had been seen, though nothing was fitted to them. It usually binds a localised hole less deeply than the study in r²SCAN does."}, "values": {"host_band_gap_eV": 5.51, "stable_charges": [3, 1, 0, -1], "transition_levels": [{"charges": "+3/+1", "above_valence_band_eV": 0.33, "below_conduction_band_eV": 5.19}, {"charges": "+1/0", "above_valence_band_eV": 2.11, "below_conduction_band_eV": 3.41}, {"charges": "0/-1", "above_valence_band_eV": 2.95, "below_conduction_band_eV": 2.56}], "capture_of_a_carrier": {"charge_before": 0, "captures": "electron", "zero_phonon_line_eV": 2.56, "relaxation_energy_eV": 0.64, "mean_phonon_energy_meV": 99, "huang_rhys_factor": 6.5, "classical_barrier_to_nonradiative_capture_eV": 1.43, "emission_peak_if_radiative_eV": 1.92, "emission_width_at_300_K_eV": 0.61}}}, "DD-RSH-CAM": {"method": {"name": "DD-RSH-CAM supercell at one k-point, with the atoms relaxed from where r²SCAN+rVV10 left them after a search in PBEsol, and corrected for its size, with r²SCAN+rVV10's changes of energy in a larger supercell of 200 atoms", "program": "Our DFT code, after the semilocal runs in VASP 6.6.1, with our own scripts for the search, the relaxations and the size correction", "known_error": "As it's run here, 20 levels of single acceptors were 0.53 eV from measured ones on average, or 122% of their mean depth, and mostly too deep. We count that as a miss. It gave no value for 4 more, which may be the harder ones. The tests of the method as it's run here weren't blind: the calculation, and our rules for which values count, were refined after results on those cases had been seen, though nothing was fitted to them. Localised holes have come out over 1 eV too deep, which for Li in MgO is over 150% of the measured depth."}, "values": {"host_band_gap_eV": 6.73, "stable_charges": [3, 1, 0, -1, -2], "transition_levels": [{"charges": "+3/+1", "above_valence_band_eV": 0.91, "below_conduction_band_eV": 5.82}, {"charges": "+1/0", "above_valence_band_eV": 2.69, "below_conduction_band_eV": 4.04}, {"charges": "0/-1", "above_valence_band_eV": 3.7, "below_conduction_band_eV": 3.03}, {"charges": "-1/-2", "above_valence_band_eV": 6.46, "below_conduction_band_eV": 0.27}], "capture_of_a_carrier": {"charge_before": 0, "captures": "electron", "zero_phonon_line_eV": 3.03, "relaxation_energy_eV": 0.66, "mean_phonon_energy_meV": 101, "huang_rhys_factor": 6.5, "classical_barrier_to_nonradiative_capture_eV": 2.13, "emission_peak_if_radiative_eV": 2.37, "emission_width_at_300_K_eV": 0.62}}}}, "formation_energy_from_the_elements_in_mid_gap": {"about": "The guest comes from its element at 0 K, and any atom that it replaces returns to its own, so no compound limits their chemical potentials. The Fermi level is in the middle of HSE06's gap, and each method has its own lowest charge there. The elements have r²SCAN's structures and magnetic orders in each method, but for weak moments and moves worth under 0.05 eV, and any change that r²SCAN found in a larger supercell is added in each. Unless it's noted otherwise, the r²SCAN and rev-vdW-DF2 values are VASP's, shifted by our DFT code's difference from it on single points in r²SCAN. The HSE06 value comes from the same code and supercells as its levels, with no dispersion forces. The rev-vdW-DF2 value comes from single points in VASP on r²SCAN's structures and spins, at each charge within 0.5 eV of the lowest in r²SCAN. HSE06's and rev-vdW-DF2's formation energies haven't been checked against measurements.", "r²SCAN+rVV10": {"program": "VASP, shifted towards our DFT code", "charge": 0, "energy_eV": 9.19}, "HSE06": {"program": "our DFT code", "charge": 0, "energy_eV": 9.27, "by_charge_with_fermi_level_at_valence_band_top_eV": {"+3": 6.51, "+1": 7.16, "0": 9.27, "−1": 12.22}}, "rev-vdW-DF2": {"no_value": "In r²SCAN the state in mid-gap has a localised carrier that this functional isn't expected to hold, so it wasn't run."}, "agreement": {"on_the_sign": "they agree", "spread_eV": 0.08, "spread_as_percent_of_the_mean_size": 1}}, "explaining_quantities": {"about": "These are for the first supercell, and the charges that came out stable, except those whose energy is only an estimate. Each functional relaxes from the last one's structure, and stops once it's predicted to gain under 8 meV more (16 in r²SCAN, after its first step), so distances may be a few hundredths of an Å off its own minimum, or still the last one's. One k-point can split bonds that should be equal, by as much as 6% for a soft centre in a narrow gap, and so a splitting of that size doesn't show a real distortion. A guest's move off its site may be false too. Orbitals are Kohn–Sham ones at the supercell's one k-point, which misses the band edges, and count from that functional's own valence-band top with no correction for the cell's charge, so they aren't transition levels. The nearest atoms needn't all be bonded.", "host_band_edges_on_r²SCAN+rVV10's_structure_with_the_mean_potentials_aligned": {"r²SCAN+rVV10": {"valence_band_top_eV": 0.0, "conduction_band_bottom_eV": 4.76}, "HSE06": {"valence_band_top_eV": -0.55, "conduction_band_bottom_eV": 4.96}}, "host_static_permittivity_in_r²SCAN_principal_values": [3.2, 6.3, 6.3], "r²SCAN+rVV10": {"moments_and_shares": "within VASP's atomic spheres", "nearest_atoms_of_the_replaced_atom_Å": {"B": [1.44, 1.44, 1.44]}, "by_charge": {"+3": {"nearest_atoms_Å": {"N": [2.08], "B": [1.94, 2.09, 2.34]}, "guest_off_its_site_Å": 1.12, "largest_move_of_a_host_atom_Å": 1.14, "the_cell's_moment_μB": 0, "highest_filled_orbital": {"eV": 0.25, "percent_on_the_guest": 19}, "lowest_empty_orbital": {"eV": 2.27, "percent_on_the_guest": 13}}, "+1": {"nearest_atoms_Å": {"B": [1.92, 1.93, 2.32], "N": [2.06]}, "guest_off_its_site_Å": 1.3, "largest_move_of_a_host_atom_Å": 0.6, "the_cell's_moment_μB": 0, "highest_filled_orbital": {"eV": 0.64, "percent_on_the_guest": 22}, "lowest_empty_orbital": {"eV": 2.81, "percent_on_the_guest": 23}}, "0": {"nearest_atoms_Å": {"B": [1.89, 1.89]}, "guest_off_its_site_Å": 1.16, "largest_move_of_a_host_atom_Å": 0.37, "percent_of_the_trapped_carrier_on_the_guest": 36}, "-1": {"nearest_atoms_Å": {"B": [1.88, 1.88, 1.88, 2.26]}, "guest_off_its_site_Å": 1.15, "largest_move_of_a_host_atom_Å": 0.4, "the_cell's_moment_μB": 0, "highest_filled_orbital": {"eV": 1.79, "percent_on_the_guest": 31}, "lowest_empty_orbital": {"eV": 4.37, "percent_on_the_guest": 2}}}}, "HSE06": {"moments_and_shares": "Hirshfeld's and Voronoi's, in our DFT code", "nearest_atoms_of_the_replaced_atom_Å": {"B": [1.44, 1.44, 1.44]}, "by_charge": {"+3": {"nearest_atoms_Å": {"N": [2.07], "B": [1.95, 2.09, 2.36]}, "guest_off_its_site_Å": 1.12, "largest_move_of_a_host_atom_Å": 1.15, "the_cell's_moment_μB": 0, "highest_filled_orbital": {"eV": 0.28, "percent_on_the_guest": 20}, "lowest_empty_orbital": {"eV": 3.08, "percent_on_the_guest": 16}}, "+1": {"nearest_atoms_Å": {"B": [1.89, 1.92, 1.93, 2.29], "N": [2.06]}, "guest_off_its_site_Å": 1.28, "largest_move_of_a_host_atom_Å": 0.58, "the_cell's_moment_μB": 0, "highest_filled_orbital": {"eV": 0.68, "percent_on_the_guest": 21}, "lowest_empty_orbital": {"eV": 3.69, "percent_on_the_guest": 21}}, "0": {"nearest_atoms_Å": {"B": [1.88, 1.88, 1.88]}, "guest_off_its_site_Å": 1.13, "largest_move_of_a_host_atom_Å": 0.32, "the_cell's_moment_μB": 1, "moment_on_the_guest_μB": 0.41, "highest_filled_orbital": {"eV": 1.63, "percent_on_the_guest": 35}, "lowest_empty_orbital": {"eV": 3.29, "percent_on_the_guest": 32}}, "-1": {"nearest_atoms_Å": {"B": [1.88, 1.88, 1.89, 2.21]}, "guest_off_its_site_Å": 1.14, "largest_move_of_a_host_atom_Å": 0.34, "the_cell's_moment_μB": 0, "highest_filled_orbital": {"eV": 2.05, "percent_on_the_guest": 28}, "lowest_empty_orbital": {"eV": 5.13, "percent_on_the_guest": 6}}}}, "DD-RSH-CAM": {"moments_and_shares": "Hirshfeld's and Voronoi's, in our DFT code", "nearest_atoms_of_the_replaced_atom_Å": {"B": [1.44, 1.44, 1.44]}, "by_charge": {"+3": {"nearest_atoms_Å": {"N": [2.07], "B": [1.96, 2.11, 2.36]}, "guest_off_its_site_Å": 1.13, "largest_move_of_a_host_atom_Å": 1.14, "the_cell's_moment_μB": 0, "highest_filled_orbital": {"eV": 0.39, "percent_on_the_guest": 21}, "lowest_empty_orbital": {"eV": 4.24, "percent_on_the_guest": 17}}, "+1": {"nearest_atoms_Å": {"B": [1.89, 1.93, 1.93, 2.3], "N": [2.09]}, "guest_off_its_site_Å": 1.26, "largest_move_of_a_host_atom_Å": 0.56, "the_cell's_moment_μB": 0, "highest_filled_orbital": {"eV": 0.72, "percent_on_the_guest": 22}, "lowest_empty_orbital": {"eV": 4.78, "percent_on_the_guest": 23}}, "0": {"nearest_atoms_Å": {"B": [1.88, 1.88, 1.88]}, "guest_off_its_site_Å": 1.07, "largest_move_of_a_host_atom_Å": 0.3, "the_cell's_moment_μB": 1, "moment_on_the_guest_μB": 0.43, "highest_filled_orbital": {"eV": 1.79, "percent_on_the_guest": 37}, "lowest_empty_orbital": {"eV": 4.47, "percent_on_the_guest": 33}}, "-1": {"nearest_atoms_Å": {"B": [1.88, 1.88, 1.88, 2.23]}, "guest_off_its_site_Å": 1.11, "largest_move_of_a_host_atom_Å": 0.32, "the_cell's_moment_μB": 0, "highest_filled_orbital": {"eV": 2.33, "percent_on_the_guest": 30}, "lowest_empty_orbital": {"eV": 6.39, "percent_on_the_guest": 6}}, "-2": {"nearest_atoms_Å": {"B": [1.89, 1.89, 2.06]}, "guest_off_its_site_Å": 1.21, "largest_move_of_a_host_atom_Å": 0.36, "the_cell's_moment_μB": 1, "moment_on_the_guest_μB": 0.09, "highest_filled_orbital": {"eV": 4.86, "percent_on_the_guest": 7}, "lowest_empty_orbital": {"eV": 6.63, "percent_on_the_guest": 5}}}}}, "structure": {"host": {"relaxed_in": "r²SCAN+rVV10", "relaxed_by": "our DFT code", "cell": {"a": 2.501, "c": 6.529}, "sites": [["B", "2c", "1/3", "2/3", 0.25], ["N", "2d", "1/3", "2/3", 0.75]], "starting_structure": "a measured one from the Crystallography Open Database"}, "defect_in_r²SCAN+rVV10": {"supercell_vectors_Å": [[3.751, -6.497, 6.529], [-7.502, 0.0, 6.529], [-5.001, -8.662, 0.0]], "the_16_nearest_atoms_from_the_guest_by_charge_Å": {"+3": [["N", 0.13, 0.76, -1.74], ["B", -1.35, -1.31, 0.49], ["N", -1.02, 1.42, 1.13], ["B", 1.53, -1.22, 0.74], ["B", 0.21, 1.2, 2.0], ["B", 0.13, -0.68, -2.34], ["N", 1.45, 1.62, 1.38], ["N", -2.46, -0.64, 1.05], ["B", -2.42, 0.79, 1.15], ["B", -1.15, 1.55, -2.07], ["B", 1.43, 1.55, -2.02], ["N", 2.71, -0.54, 1.11], ["N", -1.16, -2.73, 0.61], ["N", -1.12, -1.34, -2.48], ["N", 1.39, -1.34, -2.37], ["N", 1.39, -2.66, 0.73]], "+1": [["B", -0.01, 1.42, 1.26], ["B", -1.47, -1.0, 0.72], ["B", 1.46, -1.0, 0.76], ["N", -0.02, 1.12, -1.72], ["B", -0.02, -0.28, -2.3], ["N", -1.3, 1.99, 1.48], ["N", 1.26, 1.99, 1.53], ["N", -2.58, -0.22, 1.16], ["N", 1.24, -0.95, -2.37], ["N", 2.54, -0.22, 1.26], ["N", -1.29, -0.95, -2.38], ["N", -1.29, -2.39, 1.02], ["N", 1.27, -2.4, 1.03], ["B", 1.26, 1.93, -1.87], ["B", -1.3, 1.93, -1.86], ["B", -2.53, 1.23, 1.31]], "0": [["B", -1.41, -0.79, -0.98], ["B", 1.43, -0.8, -0.94], ["B", 0.0, 1.65, -0.93], ["B", 0.01, 0.02, 2.47], ["N", -1.27, -2.18, -1.33], ["N", 1.3, -2.19, -1.27], ["N", -1.25, -0.71, 2.46], ["N", 1.27, -0.71, 2.46], ["N", -2.55, 0.02, -1.28], ["N", 2.57, 0.01, -1.25], ["N", -1.27, 2.24, -1.24], ["N", 1.27, 2.23, -1.27], ["N", 0.01, 1.48, 2.47], ["B", 0.01, -2.87, -1.27], ["B", -2.5, 1.47, -1.22], ["B", 2.51, 1.47, -1.23]], "-1": [["B", 1.37, -0.8, 1.0], ["B", -0.02, 1.58, 1.01], ["B", -1.38, -0.79, 1.0], ["B", -0.01, 0.0, -2.26], ["N", 1.25, 2.19, 1.36], ["N", 1.27, -2.21, 1.32], ["N", 2.54, -0.01, 1.34], ["N", -2.56, 0.0, 1.3], ["N", -1.29, 2.21, 1.32], ["N", -1.29, -2.2, 1.35], ["N", 1.26, -0.74, -2.51], ["N", -0.01, 1.47, -2.51], ["N", -1.29, -0.74, -2.52], ["B", 2.49, 1.44, 1.3], ["B", -0.01, -2.89, 1.28], ["B", -2.52, 1.44, 1.25]]}}}, "notes": {"on all the methods": ["Charges from +5 to −3 were calculated, in a supercell of 96 atoms whose images lie 9.9 Å apart. There, at one mean-value k-point, away from Γ, VASP relaxed 93 defect structures with PBEsol, and then, with r²SCAN+rVV10, the best at each charge that the defect held. A relaxation stops, often at its first step in the second functional, once it is predicted to gain under 4 meV more in the first or 8 meV in the second (16 after its first step), and that gain is counted. One that runs out of steps may have up to 50 meV left. The size correction (after Kumagai and Oba) uses a static permittivity of 3.2 to 6.3 by axis. Of the structures in PBEsol, 48 began from random distortions, at charges of +3, +2, +1, 0, −1 and −2. Where PBEsol left other forms near the best there, the lowest few were relaxed in r²SCAN+rVV10 too. Last, twelve in PBEsol began from the best structure of a nearby charge. That stage, with its finds carried to nearby charges, lowered the first supercell's own state by 0.24 eV at +3. Its best at +5 was so far from stable in PBEsol that it was taken no further.", "Only the nearest neighbours are listed, so longer bonds may be left out.", "Every value leaves out spin–orbit coupling, which in r²SCAN+rVV10 hardly changes the host's gap.", "The host was relaxed with its symmetry kept. On a coarser k-mesh that both codes took, VASP's gap with the supercell's PAW files differs from our DFT code's in HSE06 by −0.008 eV (−0.1%), and in DD-RSH-CAM by −0.008 eV (−0.1%).", "DD-RSH-CAM's share of exact exchange comes from the electronic permittivity in r²SCAN, and wasn't made self-consistent. Fitted to the screening in the random-phase approximation on r²SCAN's bands, its inverse range is 1.42 Å⁻¹.", "The search can still miss a lower structure. In 91 settled defects of a random sample, twelve further random starting structures at each charge that they held lowered the least energy at some Fermi level by over 0.1 eV in 11, in r²SCAN's first supercell. The median of those falls was 0.4 eV (17% of the gap), and the largest 1.9 eV. Counting unstable charges too, 27 of 424 states fell by over 0.1 eV. This record's values include no such further random structures.", "At a charge of +3, the stage with random starts replaced the search's earlier state, for a gain of under 0.5 eV. That earlier state didn't go on to any larger supercell or hybrid, where it could be the lower. ", "To scale any error here, 0.1 eV is 1.8% of this crystal's gap in HSE06. The tests and other runs of ours that the methods' notes cite mostly used earlier builds of the programs."], "on r²SCAN+rVV10": ["Aligned by the mean electrostatic potential, HSE06's valence-band top lies 0.55 eV below r²SCAN+rVV10's, and its conduction-band bottom 0.21 eV above r²SCAN+rVV10's, whose gap is 4.76 eV with the supercell's settings. Unless it is said below, a deep level stays put while those edges move, so its depth changes by that edge's shift.", "With r²SCAN+rVV10, VASP also relaxed the states that are stable or nearly so in a larger supercell, of 200 atoms whose images lie 12.5 Å apart, and corrected them likewise. That changed their energies by −0.19 eV at +3, −0.14 eV at +2, −0.18 eV at +1, −0.09 eV at 0, −0.08 eV at 0 with the hole trapped, −0.14 eV at −1 and −0.24 eV at −2. The results include those changes, while the structures and the relaxation that follows a capture are the first cell's. Any other charge takes the change of the nearest one that was repeated without a trapped carrier. Counting from the valence-band top, the first cell alone gave (+3/+1) at 0.40 eV; (+1/0) unsettled at 1.88 eV; (0/−1) at 3.09 eV.", "The level (+3/+1) takes more than one electron at once, but there the charge +2 lies 0.05 eV higher, so near that a negative U isn't shown. The level (+1/0) isn't settled, since if the localised hole comes out too deep, it comes out too near the valence band. The crossing (+1/−1) doesn't depend on that, and lies 2.51 eV above the valence-band top. At the level (0/−1) the hole is localised on a single Si (one with 4 B neighbours). Its energy is taken from the orbital that it empties, in the distorted cell with that orbital filled, since r²SCAN would spread it out, and moves with the valence-band top from r²SCAN to HSE06.", "At a charge of −1, it has 4 B at 1.88 to 2.26 Å, where N had 3 B at 1.44 Å, and lies 1.1 Å off the site. At a charge of +1, it has 3 B at 1.90 to 1.93 Å and 1 N at 2.06 Å, where N had 3 B at 1.44 Å, and lies 1.3 Å off the site. At a charge of +3, it has 2 N at 1.90 to 2.08 Å and 2 B at 1.94 to 2.09 Å, where N had 3 B at 1.44 Å (of which 1 B is now 2.34 Å away), and lies 1.1 Å off the site, and one B atom has moved 1.1 Å off its site. At a charge of 0 the defect has the localised hole. 36% of its orbital is on one Si, with 20% in all on three B and 13% in all on two N nearby. The Si's 4 bonds to B, of 1.88 to 2.26 Å, lengthen by between 0.00 and 2.21 Å. The Si moves 2.02 Å relative to those neighbours.", "The following capture's numbers are only for information, and aren't settled, since the carrier is loosely trapped, and in an earlier test in GaN such a one's emission came out 0.8 eV too low, or 23% of its gap. At a charge of 0 the defect can capture an electron from the conduction-band bottom, which frees 2.48 eV. The atoms then move, by 1.3 amu^½ Å in mass-weighted distance, and give 0.58 eV to phonons, so the emission peaks at 1.90 eV. Of that relaxation, 0.16 eV is the correction for the cell's size, mostly for the ions' polarisation beyond it. The motion and its forces are only those within the cell. By the forces that set off that motion, the phonons' mean energy is 100 meV, and so the Huang–Rhys factor is 5.8. That makes the band 0.57 eV wide at half its height in the cold, and 0.58 eV at 300 K. The two states' parabolas cross 1.6 eV up, which is the classical barrier to capture without light. Any error in HSE06's gap passes into these energies.", "Each layer's mean position in its plane was held, since in a supercell one defect can make whole layers slide, as it couldn't in a large crystal.", "These numbers aren't settled, and are only for information. Counted from the valence-band top, the runs put the level (+1/0) at 1.98 eV.", "With the Fermi level at the valence-band top, the formation energy is 21.72 eV at a charge of −3. By these runs that charge is never stable, and in a larger cell the defect may not keep it.", "N₂ is taken as no richer than at 1000 K and 1 bar, and all else is at 0 K.", "The supercell's shape and volume were held, and the strain around this Si reaches its images, so the formation energies may be too high or too low.", "At a charge of +4, where it isn't stable, the last carriers may be the band's own, which only so small a cell holds near the defect. The size correction reaches 5.7 eV in the first supercell, so the energy at a charge of +4, +3 and +2 is less sure. The level (+3/+1) lies inside r²SCAN's own valence band, and would leave the gap if it moved with that edge to HSE06's. In GaN, two holes that spread as far over their neighbours as this one still came out about 0.2 eV too deep, or 6% of its gap, in the larger supercell. HSE06 often makes so wide a gap too narrow, by a few tenths of an eV or, in the widest, by over 2 eV, so levels may lie further from one edge or both than is given, and one just inside the true gap may be missed. The edges' error also passes into the formation energies of charged states, and of those with a shallow or localised carrier.", "The chemical potentials rest on energies at 0 K in r²SCAN+rVV10, by our DFT code, of the elements, the host and any competing phases, each relaxed within its symmetry and searched for lower magnetic states in small cells. Those phases were picked from lists of known and predicted crystals by earlier calculations and learned potentials' estimates, so one may have been missed. Unmeasured cells that seem to be only the host with a little of the guest weren't counted."], "on HSE06": ["Our DFT code then relaxed the perfect cell and nine of the defect's structures in HSE06, on the same lattice but without dispersion forces. The perfect cell's atoms hardly moved. The valence-band top is the perfect cell's highest level, moved by HSE06's step from its k-point to the true top, and the gap of 5.5 eV is HSE06's by our DFT code.", "At each structure's end our DFT code searched for a lower electronic state, with the net spin free. The atoms were held in that search, so it can miss a state that is lower only once they have moved. For the states that count it found none more than 0.03 eV lower.", "With r²SCAN+rVV10, VASP also relaxed the states that are stable or nearly so in a larger supercell, of 200 atoms whose images lie 12.5 Å apart, and corrected them likewise. That changed their energies by −0.19 eV at +3, −0.14 eV at +2, −0.18 eV at +1, −0.08 eV at 0, −0.14 eV at −1 and −0.24 eV at −2. HSE06 wasn't run in that cell, and its energies at those charges are given the same changes. Any other charge takes the change of the nearest one that was repeated without a trapped carrier. Where its own hole is spread and not trapped, that state takes the change of the one without it.", "As the Fermi level rises through the gap, the defect's charge goes from +3 to +1, then 0, then −1. (+3/+1) lies 0.33 eV above the valence-band top and 5.19 eV below the conduction-band bottom. It takes more than one electron at once (negative U), and there the charge +2 lies 0.15 eV higher. (+1/0) lies 2.11 eV above the valence-band top and 3.41 eV below the conduction-band bottom. (0/−1) lies 2.95 eV above the valence-band top and 2.56 eV below the conduction-band bottom.", "Counting from the valence-band top, the study from r²SCAN+rVV10's energies, in the same gap, has (+3/+1) at 0.40 eV; (+1/0) unsettled at 1.98 eV; (0/−1) at 3.03 eV. That study's energy at a charge of 0 isn't plain r²SCAN's, whose self-interaction tends to spread a carrier. The trapped hole's energy is taken from its orbital, as calculated in the same structure without that carrier.", "At a charge of −1, it has 4 B at 1.88 to 2.21 Å, where N had 3 B at 1.44 Å, and lies 1.1 Å off the site. At a charge of 0, with one unpaired electron and 42% of the atoms' spin on one Si, it has 3 B at 1.88 Å, where N had 3 B at 1.44 Å, and lies 1.1 Å off the site. At a charge of +1, it has 4 B at 1.89 to 2.29 Å and 1 N at 2.06 Å, where N had 3 B at 1.44 Å, and lies 1.3 Å off the site.", "The defect's own relaxation in HSE06 gained 0.02 eV at +4, 0.03 eV at +3, 0.03 eV at +2, 0.03 eV at +1, 0.03 eV at 0, 0.05 eV at −1, 0.04 eV at −2 and 0.04 eV at −3. With self-interaction taken out, the study in r²SCAN traps a hole 3.03 eV from the valence-band top, at a charge of 0. Methods can differ by half an eV or more on such a carrier, even on one structure.", "At a charge of 0 the defect can capture an electron from the conduction-band bottom, which frees 2.56 eV. The atoms then move, by 1.3 amu^½ Å in mass-weighted distance, and give 0.64 eV to phonons, so the emission peaks at 1.92 eV. Of that relaxation, 0.16 eV is the correction for the cell's size, mostly for the ions' polarisation beyond it. The motion and its forces are only those within the cell. By the forces that set off that motion, the phonons' mean energy is 99 meV, and so the Huang–Rhys factor is 6.5. That makes the band 0.59 eV wide at half its height in the cold, and 0.61 eV at 300 K. The two states' parabolas cross 1.4 eV up, which is the classical barrier to capture without light. Any error in HSE06's gap passes into these energies. Stiff modes rule the phonons' mean energy, so the Huang–Rhys factor is a lower bound. This hybrid's light, as it's calculated here, wasn't checked against measurement.", "Each layer's mean position in its plane was held, since in a supercell one defect can make whole layers slide, as it couldn't in a large crystal.", "HSE06 often makes so wide a gap too narrow, by a few tenths of an eV or, in the widest, by over 2 eV, so levels may lie further from one edge or both than is given, and one just inside the true gap may be missed."], "on DD-RSH-CAM": ["Our DFT code then relaxed the perfect cell and nine of the defect's structures in DD-RSH-CAM, on the same lattice but without dispersion forces. The perfect cell's atoms hardly moved. The valence-band top is the perfect cell's highest level, moved by DD-RSH-CAM's step from its k-point to the true top, and the gap of 6.7 eV is DD-RSH-CAM's by our DFT code. DD-RSH-CAM's share of exact exchange falls from 100% at short range to 26% at long range, which is the inverse of the crystal's electronic permittivity, and is half way between at 0.3 Å.", "At each structure's end our DFT code searched for a lower electronic state, with the net spin free. The atoms were held in that search, so it can miss a state that is lower only once they have moved. For the states that count it found none more than 0.03 eV lower.", "With r²SCAN+rVV10, VASP also relaxed the states that are stable or nearly so in a larger supercell, of 200 atoms whose images lie 12.5 Å apart, and corrected them likewise. That changed their energies by −0.19 eV at +3, −0.14 eV at +2, −0.18 eV at +1, −0.08 eV at 0, −0.14 eV at −1 and −0.24 eV at −2. DD-RSH-CAM wasn't run in that cell, and its energies at those charges are given the same changes. Any other charge takes the change of the nearest one that was repeated without a trapped carrier. Where its own hole is spread and not trapped, that state takes the change of the one without it.", "As the Fermi level rises through the gap, the defect's charge goes from +3 to +1, then 0, then −1, then −2. (+3/+1) lies 0.91 eV above the valence-band top and 5.82 eV below the conduction-band bottom. It takes more than one electron at once (negative U), and there the charge +2 lies 0.14 eV higher. (+1/0) lies 2.69 eV above the valence-band top and 4.04 eV below the conduction-band bottom. (0/−1) lies 3.70 eV above the valence-band top and 3.03 eV below the conduction-band bottom. (−1/−2) lies 6.46 eV above the valence-band top and 0.27 eV below the conduction-band bottom.", "Counting from the valence-band top, the study from r²SCAN+rVV10's energies, in HSE06's gap of 5.5 eV, has (+3/+1) at 0.40 eV; (+1/0) unsettled at 1.98 eV; (0/−1) at 3.03 eV. That puts (+3/+1) 5.11 eV and (0/−1) 2.48 eV below HSE06's conduction-band bottom. That study's energy at a charge of 0 isn't plain r²SCAN's, whose self-interaction tends to spread a carrier. The trapped hole's energy is taken from its orbital, as calculated in the same structure without that carrier.", "At a charge of −1, it has 4 B at 1.88 to 2.23 Å, where N had 3 B at 1.44 Å, and lies 1.1 Å off the site. At a charge of 0, with one unpaired electron and 43% of the atoms' spin on one Si, it has 3 B at 1.88 Å, where N had 3 B at 1.44 Å, and lies 1.1 Å off the site. At a charge of −2, with one unpaired electron and 53% of the atoms' spin on four B and one Si, it has 4 B at 1.89 to 2.06 Å, where N had 3 B at 1.44 Å, and lies 1.2 Å off the site. At a charge of +1, it has 4 B at 1.89 to 2.30 Å and 1 N at 2.09 Å, where N had 3 B at 1.44 Å, and lies 1.3 Å off the site.", "The defect's own relaxation in DD-RSH-CAM gained 0.04 eV at +4, 0.07 eV at +3, 0.07 eV at +2, 0.08 eV at +1, 0.08 eV at 0, 0.09 eV at −1, 0.08 eV at −2 and 0.07 eV at −3. With self-interaction taken out, the study in r²SCAN traps a hole 3.03 eV from the valence-band top, at a charge of 0. Methods can differ by half an eV or more on such a carrier, even on one structure.", "At a charge of 0 the defect can capture an electron from the conduction-band bottom, which frees 3.03 eV. The atoms then move, by 1.2 amu^½ Å in mass-weighted distance, and give 0.66 eV to phonons, so the emission peaks at 2.37 eV. Of that relaxation, 0.16 eV is the correction for the cell's size, mostly for the ions' polarisation beyond it. The motion and its forces are only those within the cell. By the forces that set off that motion, the phonons' mean energy is 101 meV, and so the Huang–Rhys factor is 6.5. That makes the band 0.61 eV wide at half its height in the cold, and 0.62 eV at 300 K. The two states' parabolas cross 2.1 eV up, which is the classical barrier to capture without light. Any error in DD-RSH-CAM's gap passes into these energies. Stiff modes rule the phonons' mean energy, so the Huang–Rhys factor is a lower bound. This hybrid's light, as it's calculated here, wasn't checked against measurement.", "Each layer's mean position in its plane was held, since in a supercell one defect can make whole layers slide, as it couldn't in a large crystal. That near the conduction-band bottom, and at so high a charge, (−1/−2) may not lie in the gap at all, given the error of the correction for the cell's size."]}, "run_times": ["HSE06 single point, with a search for lower states, in our DFT code, 2 runs (96 atoms): 74 to 127 s each on 8 vCPUs (AMD EPYC).", "HSE06 relaxation, with a search for lower states, in our DFT code, 10 runs (96 atoms): 59 to 950 s each on 8 vCPUs (AMD EPYC, Intel Xeon).", "HSE06 band edges of the host in our DFT code (4 atoms): 4 s on 16 vCPUs (AMD EPYC).", "DD-RSH-CAM single point, with a search for lower states, in our DFT code, 2 runs (96 atoms): 93 to 214 s each on 8 vCPUs (AMD EPYC).", "DD-RSH-CAM relaxation, with a search for lower states, in our DFT code, 10 runs (96 atoms): 92 to 1,090 s each on 8 vCPUs (AMD EPYC, Intel Xeon).", "DD-RSH-CAM band edges of the host in our DFT code (4 atoms): 5 s on 16 vCPUs (AMD EPYC).", "HSE06 single point of a reference in our DFT code, 2 runs (2 atoms): 8 to 13 s each on 8 vCPUs (AMD EPYC).", "r²SCAN+rVV10 single point, with a search for lower states, in our DFT code, 5 runs (96 atoms): 33 to 59 s each on 8 vCPUs (AMD EPYC).", "r²SCAN+rVV10 single point of a reference in our DFT code, 2 runs (2 atoms): 3 s each on 8 vCPUs (AMD EPYC).", "G₀W₀ of the host in our DFT code (4 atoms): 4 s on 32 vCPUs (AMD EPYC).", "G₀W₀ of a doped supercell in our DFT code, 2 runs (96 atoms): 30 to 34 s each on 16 vCPUs (AMD EPYC)."]}